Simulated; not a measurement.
{"material": "amorphous Sr₀.₈Dy₀.₂O₁.₁ on GaN", "family": "amorphous insulators on GaN and silicon carbide", "design": {"channel": "GaN", "host": "Sr", "guest": "Dy", "share": 0.2, "nitrogen": 0}, "what": "one periodic stack of amorphous Sr₀.₈Dy₀.₂O₁.₁ and GaN(0001), with two interfaces", "formula": "Dy10Ga120Sr40H18N120O64", "method": "Quenched from the melt with the learned potential PET-MAD, and partly relaxed in r²SCAN (our DFT code) with the channel's inner planes held. The barriers use this stack's line-up, HSE06 edges for the channel, and dielectric-dependent PBE0 edges for the vibrating glass. The channel is two mirrored halves, whose backs are capped with hydrogen and face each other across a gap.", "check_against_measurements": {"summary": "Barriers for holes were compared with 18 photoemission values from three groups, mostly of simple oxides on GaN. A change of insulator within one group's values was 0.63 eV off, against 1.03 eV for predicting no change, but among the metal oxides alone it was hardly better than predicting no change. Barriers for electrons failed the same check (1.6 eV off, no better than no change), and oxynitrides, the interface's own dipole and the other properties are unchecked.", "properties": {"barrier for holes": {"bar": "missed, with an error in a change of 0.63 eV, where 0.5 was allowed and predicting no change gives 1.03", "least_change_taken_as_resolved": "0.65 eV"}}, "failed": {"barrier for electrons": "an error in a change of 1.63 eV, against a bar of 0.50 and 1.60 for predicting no change"}}, "known_limit": "Against 12 measured cases on GaN and SiC, ten of this method's conduction edges were within about 0.8 eV, as often high as low. MgO's was about 3 eV too low, and that of an oxide of Al and Ti 1.5 eV too high. So a change in the barrier for electrons between insulators was no better than predicting none. Where our DFT code holds a lanthanide's 4f shell in the core, it uses pslibrary's PAW files with an added f projector. That projector was set by agreement with VASP, so a repeat in VASP isn't wholly independent.", "caveats": ["The learned potential treated Dy as Y. DFT has Dy with its 4f shell in the core, so the edges leave out any 4f levels.", "By our own rule, a cell is partly crystallised if its cations' strongest Bragg peak is over half a perfect crystal's. Glassy ones have 0.15 to 0.4 of it, and some lie between.", "The hybrid's gaps of these glasses can miss those of real films by about 2 eV either way. Silica's is 9.9 eV against a measured 8.9 (Afanas'ev and Stesmans, 2000), and MgO's barriers on GaN are 2.3 eV for holes and 0.1 for electrons, against a measured 1.2 and 2.8 (Supardan and colleagues, 2019)."], "quench_ps": 13.8, "partly_crystallised": false, "strongest_bragg_peak_of_the_cations": 0.252, "barriers_ev": {"electrons": 1.036, "holes": 0.353}, "r2scan_gap_at_one_k_point_ev": 1.324, "largest_force_left_ev_angstrom": 0.205, "structure_from_learned_potential": {"lattice_angstrom": [[9.567, 5.524, 0.0], [-9.567, 5.524, 0.0], [0.0, 0.0, 51.514]], "sites_fractional": [["Ga", 0.0051, 0.4994, 0.5338], ["Ga", 0.144, 0.8155, 0.5455], ["Ga", 0.9946, 0.0006, 0.5478], ["Ga", 0.1735, 0.3354, 0.5465], ["Ga", 0.3393, 0.6753, 0.5478], ["Ga", 0.3337, 0.1629, 0.5486], ["Ga", 0.5022, 0.4987, 0.5379], ["Ga", 0.662, 0.8236, 0.5469], ["Ga", 0.5096, 0.0036, 0.5469], ["Ga", 0.6693, 0.3522, 0.542], ["Ga", 0.8178, 0.6465, 0.5438], ["Ga", 0.835, 0.1874, 0.5462], ["N", 0.1719, 0.6676, 0.531], ["N", 0.3269, 0.9903, 0.5357], ["N", 0.1672, 0.1639, 0.5342], ["N", 0.3367, 0.5061, 0.5329], ["N", 0.5038, 0.8357, 0.5329], ["N", 0.4912, 0.3263, 0.5309], ["N", 0.6662, 0.6662, 0.5302], ["N", 0.8275, 0.0061, 0.5354], ["N", 0.6648, 0.1781, 0.5325], ["N", 0.8413, 0.5013, 0.5283], ["N", 0.9836, 0.8274, 0.5332], ["N", 0.0082, 0.3332, 0.5309], ["Ga", 0.1712, 0.6707, 0.4931], ["Ga", 0.3332, 0.9992, 0.4962], ["Ga", 0.167, 0.1656, 0.4957], ["Ga", 0.3317, 0.5011, 0.4943], ["Ga", 0.5009, 0.8338, 0.4951], ["Ga", 0.4975, 0.3301, 0.4931], ["Ga", 0.6679, 0.6689, 0.4928], ["Ga", 0.8325, 0.0004, 0.4961], ["Ga", 0.6661, 0.1669, 0.4946], ["Ga", 0.8324, 0.5005, 0.4913], ["Ga", 0.998, 0.8336, 0.495], ["Ga", 0.0006, 0.3293, 0.493], ["N", 0.0, 0.5, 0.4818], ["N", 0.1667, 0.8333, 0.4818], ["N", 0.0, 0.0, 0.4818], ["N", 0.1667, 0.3333, 0.4818], ["N", 0.3333, 0.6667, 0.4818], ["N", 0.3333, 0.1667, 0.4818], ["N", 0.5, 0.5, 0.4818], ["N", 0.6667, 0.8333, 0.4818], ["N", 0.5, 0.0, 0.4818], ["N", 0.6667, 0.3333, 0.4818], ["N", 0.8333, 0.6667, 0.4818], ["N", 0.8333, 0.1667, 0.4818], ["Ga", 0.0, 0.5, 0.4438], ["Ga", 0.1667, 0.8333, 0.4438], ["Ga", 0.0, 0.0, 0.4438], ["Ga", 0.1667, 0.3333, 0.4438], ["Ga", 0.3333, 0.6667, 0.4438], ["Ga", 0.3333, 0.1667, 0.4438], ["Ga", 0.5, 0.5, 0.4438], ["Ga", 0.6667, 0.8333, 0.4438], ["Ga", 0.5, 0.0, 0.4438], ["Ga", 0.6667, 0.3333, 0.4438], ["Ga", 0.8333, 0.6667, 0.4438], ["Ga", 0.8333, 0.1667, 0.4438], ["N", 0.1667, 0.6667, 0.4314], ["N", 0.3333, 1.0, 0.4314], ["N", 0.1667, 0.1667, 0.4314], ["N", 0.3333, 0.5, 0.4314], ["N", 0.5, 0.8333, 0.4314], ["N", 0.5, 0.3333, 0.4314], ["N", 0.6667, 0.6667, 0.4314], ["N", 0.8333, 1.0, 0.4314], ["N", 0.6667, 0.1667, 0.4314], ["N", 0.8333, 0.5, 0.4314], ["N", 0.0, 0.8333, 0.4314], ["N", 1.0, 0.3333, 0.4314], ["Ga", 0.1667, 0.6667, 0.3934], ["Ga", 0.3333, 1.0, 0.3934], ["Ga", 0.1667, 0.1667, 0.3934], ["Ga", 0.3333, 0.5, 0.3934], ["Ga", 0.5, 0.8333, 0.3934], ["Ga", 0.5, 0.3333, 0.3934], ["Ga", 0.6667, 0.6667, 0.3934], ["Ga", 0.8333, 1.0, 0.3934], ["Ga", 0.6667, 0.1667, 0.3934], ["Ga", 0.8333, 0.5, 0.3934], ["Ga", 0.0, 0.8333, 0.3934], ["Ga", 1.0, 0.3333, 0.3934], ["N", 0.0, 0.5, 0.381], ["N", 0.1667, 0.8333, 0.381], ["N", 0.0, 0.0, 0.381], ["N", 0.1667, 0.3333, 0.381], ["N", 0.3333, 0.6667, 0.381], ["N", 0.3333, 0.1667, 0.381], ["N", 0.5, 0.5, 0.381], ["N", 0.6667, 0.8333, 0.381], ["N", 0.5, 0.0, 0.381], ["N", 0.6667, 0.3333, 0.381], ["N", 0.8333, 0.6667, 0.381], ["N", 0.8333, 0.1667, 0.381], ["Ga", 0.0, 0.5, 0.343], ["Ga", 0.1667, 0.8333, 0.343], ["Ga", 0.0, 0.0, 0.343], ["Ga", 0.1667, 0.3333, 0.343], ["Ga", 0.3333, 0.6667, 0.343], ["Ga", 0.3333, 0.1667, 0.343], ["Ga", 0.5, 0.5, 0.343], ["Ga", 0.6667, 0.8333, 0.343], ["Ga", 0.5, 0.0, 0.343], ["Ga", 0.6667, 0.3333, 0.343], ["Ga", 0.8333, 0.6667, 0.343], ["Ga", 0.8333, 0.1667, 0.343], ["N", 0.1667, 0.6667, 0.3306], ["N", 0.3333, 1.0, 0.3306], ["N", 0.1667, 0.1667, 0.3306], ["N", 0.3333, 0.5, 0.3306], ["N", 0.5, 0.8333, 0.3306], ["N", 0.5, 0.3333, 0.3306], ["N", 0.6667, 0.6667, 0.3306], ["N", 0.8333, 1.0, 0.3306], ["N", 0.6667, 0.1667, 0.3306], ["N", 0.8333, 0.5, 0.3306], ["N", 0.0, 0.8333, 0.3306], ["N", 1.0, 0.3333, 0.3306], ["H", 0.3333, 1.0, 0.3108], ["H", 0.1667, 0.1667, 0.3108], ["H", 0.3333, 0.5, 0.3108], ["H", 0.5, 0.8333, 0.3108], ["H", 0.6667, 0.6667, 0.3108], ["H", 0.6667, 0.1667, 0.3108], ["H", 0.8333, 0.5, 0.3108], ["H", 0.0, 0.8333, 0.3108], ["H", 1.0, 0.3333, 0.3108], ["Ga", 0.0181, 0.5073, 0.9991], ["Ga", 0.1744, 0.8477, 0.9982], ["Ga", 0.997, 0.9967, 0.0064], ["Ga", 0.1756, 0.3304, 0.9984], ["Ga", 0.3097, 0.6504, 0.002], ["Ga", 0.3417, 0.1694, 0.0055], ["Ga", 0.5054, 0.5131, 0.9981], ["Ga", 0.6736, 0.8328, 0.9983], ["Ga", 0.5078, 0.9931, 0.9973], ["Ga", 0.6522, 0.3229, 0.9962], ["Ga", 0.8394, 0.6541, 0.9974], ["Ga", 0.8393, 0.1803, 0.9999], ["N", 0.1644, 0.6806, 0.0143], ["N", 0.3463, 0.0048, 0.0125], ["N", 0.169, 0.1616, 0.013], ["N", 0.3332, 0.4977, 0.0127], ["N", 0.4949, 0.8195, 0.0105], ["N", 0.5007, 0.343, 0.0126], ["N", 0.6788, 0.669, 0.0116], ["N", 0.835, 0.0077, 0.0125], ["N", 0.6651, 0.1645, 0.0114], ["N", 0.834, 0.4851, 0.0104], ["N", 0.9992, 0.8302, 0.0118], ["N", 0.0122, 0.3374, 0.0123], ["Ga", 0.1659, 0.6681, 0.0513], ["Ga", 0.3352, 0.9986, 0.0506], ["Ga", 0.1674, 0.1679, 0.0517], ["Ga", 0.334, 0.4996, 0.0504], ["Ga", 0.4995, 0.8316, 0.0494], ["Ga", 0.5027, 0.3369, 0.0507], ["Ga", 0.6688, 0.6671, 0.0495], ["Ga", 0.8314, 0.0009, 0.0509], ["Ga", 0.6657, 0.1667, 0.0495], ["Ga", 0.8332, 0.4971, 0.049], ["Ga", 0.9995, 0.83, 0.0505], ["Ga", 0.0016, 0.3343, 0.0501], ["N", 0.0, 0.5, 0.0628], ["N", 0.1667, 0.8333, 0.0628], ["N", 0.0, 0.0, 0.0628], ["N", 0.1667, 0.3333, 0.0628], ["N", 0.3333, 0.6667, 0.0628], ["N", 0.3333, 0.1667, 0.0628], ["N", 0.5, 0.5, 0.0628], ["N", 0.6667, 0.8333, 0.0628], ["N", 0.5, 0.0, 0.0628], ["N", 0.6667, 0.3333, 0.0628], ["N", 0.8333, 0.6667, 0.0628], ["N", 0.8333, 0.1667, 0.0628], ["Ga", 0.0, 0.5, 0.1008], ["Ga", 0.1667, 0.8333, 0.1008], ["Ga", 0.0, 0.0, 0.1008], ["Ga", 0.1667, 0.3333, 0.1008], ["Ga", 0.3333, 0.6667, 0.1008], ["Ga", 0.3333, 0.1667, 0.1008], ["Ga", 0.5, 0.5, 0.1008], ["Ga", 0.6667, 0.8333, 0.1008], ["Ga", 0.5, 0.0, 0.1008], ["Ga", 0.6667, 0.3333, 0.1008], ["Ga", 0.8333, 0.6667, 0.1008], ["Ga", 0.8333, 0.1667, 0.1008], ["N", 0.1667, 0.6667, 0.1133], ["N", 0.3333, 1.0, 0.1133], ["N", 0.1667, 0.1667, 0.1133], ["N", 0.3333, 0.5, 0.1133], ["N", 0.5, 0.8333, 0.1133], ["N", 0.5, 0.3333, 0.1133], ["N", 0.6667, 0.6667, 0.1133], ["N", 0.8333, 1.0, 0.1133], ["N", 0.6667, 0.1667, 0.1133], ["N", 0.8333, 0.5, 0.1133], ["N", 0.0, 0.8333, 0.1133], ["N", 1.0, 0.3333, 0.1133], ["Ga", 0.1667, 0.6667, 0.1512], ["Ga", 0.3333, 1.0, 0.1512], ["Ga", 0.1667, 0.1667, 0.1512], ["Ga", 0.3333, 0.5, 0.1512], ["Ga", 0.5, 0.8333, 0.1512], ["Ga", 0.5, 0.3333, 0.1512], ["Ga", 0.6667, 0.6667, 0.1512], ["Ga", 0.8333, 1.0, 0.1512], ["Ga", 0.6667, 0.1667, 0.1512], ["Ga", 0.8333, 0.5, 0.1512], ["Ga", 0.0, 0.8333, 0.1512], ["Ga", 1.0, 0.3333, 0.1512], ["N", 0.0, 0.5, 0.1637], ["N", 0.1667, 0.8333, 0.1637], ["N", 0.0, 0.0, 0.1637], ["N", 0.1667, 0.3333, 0.1637], ["N", 0.3333, 0.6667, 0.1637], ["N", 0.3333, 0.1667, 0.1637], ["N", 0.5, 0.5, 0.1637], ["N", 0.6667, 0.8333, 0.1637], ["N", 0.5, 0.0, 0.1637], ["N", 0.6667, 0.3333, 0.1637], ["N", 0.8333, 0.6667, 0.1637], ["N", 0.8333, 0.1667, 0.1637], ["Ga", 0.0, 0.5, 0.2017], ["Ga", 0.1667, 0.8333, 0.2017], ["Ga", 0.0, 0.0, 0.2017], ["Ga", 0.1667, 0.3333, 0.2017], ["Ga", 0.3333, 0.6667, 0.2017], ["Ga", 0.3333, 0.1667, 0.2017], ["Ga", 0.5, 0.5, 0.2017], ["Ga", 0.6667, 0.8333, 0.2017], ["Ga", 0.5, 0.0, 0.2017], ["Ga", 0.6667, 0.3333, 0.2017], ["Ga", 0.8333, 0.6667, 0.2017], ["Ga", 0.8333, 0.1667, 0.2017], ["N", 0.1667, 0.6667, 0.2141], ["N", 0.3333, 1.0, 0.2141], ["N", 0.1667, 0.1667, 0.2141], ["N", 0.3333, 0.5, 0.2141], ["N", 0.5, 0.8333, 0.2141], ["N", 0.5, 0.3333, 0.2141], ["N", 0.6667, 0.6667, 0.2141], ["N", 0.8333, 1.0, 0.2141], ["N", 0.6667, 0.1667, 0.2141], ["N", 0.8333, 0.5, 0.2141], ["N", 0.0, 0.8333, 0.2141], ["N", 1.0, 0.3333, 0.2141], ["H", 0.3333, 1.0, 0.2339], ["H", 0.1667, 0.1667, 0.2339], ["H", 0.3333, 0.5, 0.2339], ["H", 0.5, 0.8333, 0.2339], ["H", 0.6667, 0.6667, 0.2339], ["H", 0.6667, 0.1667, 0.2339], ["H", 0.8333, 0.5, 0.2339], ["H", 0.0, 0.8333, 0.2339], ["H", 1.0, 0.3333, 0.2339], ["O", 0.2968, 0.8303, 0.7504], ["Sr", 0.8661, 0.7524, 0.8152], ["Sr", 0.1713, 0.1907, 0.6084], ["Sr", 0.4266, 0.7203, 0.9442], ["Sr", 0.8245, 0.4715, 0.658], ["Sr", 0.1851, 0.4651, 0.6644], ["O", 0.5638, 0.2792, 0.9635], ["O", 0.8503, 0.2589, 0.5793], ["O", 0.0606, 0.5507, 0.6363], ["O", 0.596, 0.4906, 0.9022], ["Sr", 0.852, 0.1381, 0.6613], ["O", 0.4213, 0.555, 0.6445], ["O", 0.7289, 0.7312, 0.8543], ["O", 0.6664, 0.1469, 0.9136], ["O", 0.1625, 0.5551, 0.9709], ["O", 0.7514, 0.3746, 0.8761], ["Sr", 0.3986, 0.0469, 0.9376], ["O", 0.8829, 0.7459, 0.7664], ["Sr", 0.744, 0.3838, 0.9309], ["O", 0.7149, 0.931, 0.7534], ["Sr", 0.5064, 0.9751, 0.8847], ["O", 0.4741, 0.1613, 0.7608], ["O", 0.0771, 0.5154, 0.7801], ["Sr", 0.9695, 0.2232, 0.8205], ["Sr", 0.2747, 0.5102, 0.7649], ["Sr", 0.9027, 0.7646, 0.6057], ["O", 0.657, 0.7713, 0.5812], ["Sr", 0.0935, 0.7327, 0.7791], ["Dy", 0.5432, 0.3262, 0.8722], ["O", 0.4152, 0.6524, 0.8532], ["O", 0.2724, 0.4718, 0.7121], ["Dy", 0.7087, 0.9729, 0.7146], ["O", 0.0791, 0.2599, 0.763], ["O", 0.237, 0.9081, 0.6911], ["Sr", 0.894, 0.9541, 0.8868], ["O", 0.8634, 0.6206, 0.9632], ["Sr", 0.4708, 0.071, 0.669], ["O", 0.8577, 0.228, 0.9647], ["Sr", 0.4775, 0.7729, 0.6238], ["O", 0.7196, 0.92, 0.6386], ["Dy", 0.7335, 0.0382, 0.9394], ["O", 0.0105, 0.8418, 0.6476], ["O", 0.8953, 0.9919, 0.6929], ["Sr", 0.1698, 0.5719, 0.8256], ["Sr", 0.9452, 0.9939, 0.7661], ["O", 0.0792, 0.6024, 0.6908], ["Sr", 0.9231, 0.6329, 0.7232], ["O", 0.1895, 0.3642, 0.5811], ["Sr", 0.6768, 0.8907, 0.829], ["Sr", 0.541, 0.973, 0.7722], ["O", 0.9408, 0.1612, 0.9152], ["Sr", 0.7533, 0.7639, 0.6688], ["O", 0.5363, 0.3903, 0.8312], ["O", 0.9292, 0.771, 0.9058], ["O", 0.9173, 0.985, 0.8122], ["O", 0.0411, 0.7036, 0.8269], ["Dy", 0.9091, 0.3199, 0.7606], ["Sr", 0.2891, 0.2292, 0.779], ["O", 0.0949, 0.2231, 0.6513], ["O", 0.1941, 0.2977, 0.964], ["Sr", 0.2108, 0.5786, 0.8875], ["Sr", 0.0864, 0.5094, 0.594], ["O", 0.4098, 0.2166, 0.6968], ["Dy", 0.5492, 0.6492, 0.8848], ["O", 0.7252, 0.5589, 0.6276], ["O", 0.9941, 0.4633, 0.9156], ["O", 0.3245, 0.6954, 0.5823], ["Sr", 0.1205, 0.0403, 0.6771], ["Sr", 0.3987, 0.3703, 0.9359], ["O", 0.6938, 0.2274, 0.6451], ["Sr", 0.0755, 0.7168, 0.935], ["O", 0.5492, 0.0196, 0.582], ["Sr", 0.6522, 0.2606, 0.6015], ["O", 0.5275, 0.9696, 0.9625], ["O", 0.1989, 0.9, 0.9646], ["O", 0.2441, 0.3994, 0.8095], ["O", 0.5835, 0.7408, 0.7059], ["Sr", 0.6422, 0.3502, 0.7889], ["Dy", 0.3255, 0.0289, 0.7288], ["Sr", 0.534, 0.5257, 0.6058], ["O", 0.0798, 0.7489, 0.5785], ["O", 0.3444, 0.8746, 0.6393], ["Dy", 0.8659, 0.2656, 0.8838], ["O", 0.162, 0.0675, 0.7406], ["Dy", 0.0517, 0.3441, 0.9427], ["O", 0.0363, 0.3993, 0.8564], ["Sr", 0.8858, 0.6207, 0.8706], ["Sr", 0.3322, 0.7333, 0.711], ["O", 0.4101, 0.1375, 0.8914], ["Sr", 0.3087, 0.92, 0.5964], ["Sr", 0.6365, 0.6813, 0.7547], ["O", 0.7211, 0.8676, 0.9643], ["O", 0.8538, 0.2191, 0.7184], ["O", 0.648, 0.8406, 0.9086], ["Sr", 0.6454, 0.283, 0.7195], ["O", 0.3567, 0.531, 0.9116], ["O", 0.3674, 0.1784, 0.5842], ["Sr", 0.0905, 0.2308, 0.7186], ["O", 0.6937, 0.4911, 0.5683], ["O", 0.8019, 0.4349, 0.7507], ["Dy", 0.4565, 0.5285, 0.818], ["O", 0.7288, 0.5357, 0.695], ["Sr", 0.4751, 0.4733, 0.6909], ["Dy", 0.1401, 0.7535, 0.6593], ["O", 0.763, 0.1957, 0.7904], ["O", 0.5112, 0.725, 0.7939], ["O", 0.7784, 0.0774, 0.8591], ["O", 0.4857, 0.459, 0.7762], ["O", 0.5104, 0.5579, 0.9639], ["O", 0.3183, 0.8046, 0.9118], ["Sr", 0.7381, 0.7002, 0.9384], ["O", 0.5326, 0.0141, 0.7103], ["Sr", 0.7767, 0.0144, 0.5968], ["O", 0.9884, 0.0023, 0.5835]]}, "structure_after_r2scan": {"lattice_angstrom": [[9.567, 5.524, 0.0], [-9.567, 5.524, 0.0], [0.0, 0.0, 51.514]], "sites_fractional": [["Ga", 0.0031, 0.499, 0.5344], ["Ga", 0.1421, 0.8143, 0.5459], ["Ga", 0.9931, 0.0003, 0.5481], ["Ga", 0.1759, 0.3377, 0.5474], ["Ga", 0.3392, 0.6741, 0.5481], ["Ga", 0.3312, 0.1626, 0.5487], ["Ga", 0.5133, 0.499, 0.5411], ["Ga", 0.6592, 0.8214, 0.5464], ["Ga", 0.508, 0.003, 0.5472], ["Ga", 0.6626, 0.3479, 0.5416], ["Ga", 0.8173, 0.652, 0.5427], ["Ga", 0.8353, 0.1888, 0.5464], ["N", 0.1702, 0.6667, 0.5313], ["N", 0.325, 0.9893, 0.536], ["N", 0.165, 0.1642, 0.5345], ["N", 0.3429, 0.5062, 0.5341], ["N", 0.5019, 0.8358, 0.5329], ["N", 0.4866, 0.3217, 0.5303], ["N", 0.6667, 0.6697, 0.5292], ["N", 0.8262, 0.0064, 0.5356], ["N", 0.6645, 0.1771, 0.5326], ["N", 0.8376, 0.5004, 0.5294], ["N", 0.985, 0.8293, 0.5329], ["N", 0.0088, 0.3345, 0.5312], ["Ga", 0.1712, 0.6706, 0.4934], ["Ga", 0.3329, 0.9993, 0.4964], ["Ga", 0.167, 0.166, 0.496], ["Ga", 0.3339, 0.5013, 0.4954], ["Ga", 0.5006, 0.8337, 0.4953], ["Ga", 0.4966, 0.3306, 0.4932], ["Ga", 0.6668, 0.6684, 0.4926], ["Ga", 0.832, 0.0002, 0.4963], ["Ga", 0.6658, 0.1667, 0.4947], ["Ga", 0.8321, 0.5004, 0.4918], ["Ga", 0.9983, 0.8341, 0.4949], ["Ga", 0.0011, 0.3295, 0.4933], ["N", 0.0, 0.5, 0.4818], ["N", 0.1667, 0.8333, 0.4818], ["N", 0.0, 0.0, 0.4818], ["N", 0.1667, 0.3333, 0.4818], ["N", 0.3333, 0.6667, 0.4818], ["N", 0.3333, 0.1667, 0.4818], ["N", 0.5, 0.5, 0.4818], ["N", 0.6667, 0.8333, 0.4818], ["N", 0.5, 0.0, 0.4818], ["N", 0.6667, 0.3333, 0.4818], ["N", 0.8333, 0.6667, 0.4818], ["N", 0.8333, 0.1667, 0.4818], ["Ga", 0.0, 0.5, 0.4438], ["Ga", 0.1667, 0.8333, 0.4438], ["Ga", 0.0, 0.0, 0.4438], ["Ga", 0.1667, 0.3333, 0.4438], ["Ga", 0.3333, 0.6667, 0.4438], ["Ga", 0.3333, 0.1667, 0.4438], ["Ga", 0.5, 0.5, 0.4438], ["Ga", 0.6667, 0.8333, 0.4438], ["Ga", 0.5, 0.0, 0.4438], ["Ga", 0.6667, 0.3333, 0.4438], ["Ga", 0.8333, 0.6667, 0.4438], ["Ga", 0.8333, 0.1667, 0.4438], ["N", 0.1667, 0.6667, 0.4314], ["N", 0.3333, 1.0, 0.4314], ["N", 0.1667, 0.1667, 0.4314], ["N", 0.3333, 0.5, 0.4314], ["N", 0.5, 0.8333, 0.4314], ["N", 0.5, 0.3333, 0.4314], ["N", 0.6667, 0.6667, 0.4314], ["N", 0.8333, 1.0, 0.4314], ["N", 0.6667, 0.1667, 0.4314], ["N", 0.8333, 0.5, 0.4314], ["N", 0.0, 0.8333, 0.4314], ["N", 1.0, 0.3333, 0.4314], ["Ga", 0.1667, 0.6667, 0.3934], ["Ga", 0.3333, 1.0, 0.3934], ["Ga", 0.1667, 0.1667, 0.3934], ["Ga", 0.3333, 0.5, 0.3934], ["Ga", 0.5, 0.8333, 0.3934], ["Ga", 0.5, 0.3333, 0.3934], ["Ga", 0.6667, 0.6667, 0.3934], ["Ga", 0.8333, 1.0, 0.3934], ["Ga", 0.6667, 0.1667, 0.3934], ["Ga", 0.8333, 0.5, 0.3934], ["Ga", 0.0, 0.8333, 0.3934], ["Ga", 1.0, 0.3333, 0.3934], ["N", 0.0, 0.5, 0.381], ["N", 0.1667, 0.8333, 0.381], ["N", 0.0, 0.0, 0.381], ["N", 0.1667, 0.3333, 0.381], ["N", 0.3333, 0.6667, 0.381], ["N", 0.3333, 0.1667, 0.381], ["N", 0.5, 0.5, 0.381], ["N", 0.6667, 0.8333, 0.381], ["N", 0.5, 0.0, 0.381], ["N", 0.6667, 0.3333, 0.381], ["N", 0.8333, 0.6667, 0.381], ["N", 0.8333, 0.1667, 0.381], ["Ga", 0.0, 0.5, 0.343], ["Ga", 0.1667, 0.8333, 0.343], ["Ga", 0.0, 0.0, 0.343], ["Ga", 0.1667, 0.3333, 0.343], ["Ga", 0.3333, 0.6667, 0.343], ["Ga", 0.3333, 0.1667, 0.343], ["Ga", 0.5, 0.5, 0.343], ["Ga", 0.6667, 0.8333, 0.343], ["Ga", 0.5, 0.0, 0.343], ["Ga", 0.6667, 0.3333, 0.343], ["Ga", 0.8333, 0.6667, 0.343], ["Ga", 0.8333, 0.1667, 0.343], ["N", 0.1667, 0.6667, 0.3306], ["N", 0.3333, 1.0, 0.3306], ["N", 0.1667, 0.1667, 0.3306], ["N", 0.3333, 0.5, 0.3306], ["N", 0.5, 0.8333, 0.3306], ["N", 0.5, 0.3333, 0.3306], ["N", 0.6667, 0.6667, 0.3306], ["N", 0.8333, 1.0, 0.3306], ["N", 0.6667, 0.1667, 0.3306], ["N", 0.8333, 0.5, 0.3306], ["N", 0.0, 0.8333, 0.3306], ["N", 1.0, 0.3333, 0.3306], ["H", 0.3333, 1.0, 0.3108], ["H", 0.1667, 0.1667, 0.3108], ["H", 0.3333, 0.5, 0.3108], ["H", 0.5, 0.8333, 0.3108], ["H", 0.6667, 0.6667, 0.3108], ["H", 0.6667, 0.1667, 0.3108], ["H", 0.8333, 0.5, 0.3108], ["H", 0.0, 0.8333, 0.3108], ["H", 1.0, 0.3333, 0.3108], ["Ga", 0.0177, 0.5067, 0.9991], ["Ga", 0.173, 0.8458, 0.9984], ["Ga", 0.9981, 0.9974, 0.0054], ["Ga", 0.1737, 0.3301, 0.9982], ["Ga", 0.3102, 0.6503, 0.0022], ["Ga", 0.3445, 0.1707, 0.0039], ["Ga", 0.5041, 0.5116, 0.9978], ["Ga", 0.6732, 0.8327, 0.9983], ["Ga", 0.5067, 0.9928, 0.9976], ["Ga", 0.6521, 0.3222, 0.997], ["Ga", 0.8372, 0.6545, 0.9971], ["Ga", 0.8381, 0.1787, 0.0002], ["N", 0.1644, 0.6795, 0.0144], ["N", 0.3453, 0.0045, 0.0123], ["N", 0.1707, 0.1619, 0.0126], ["N", 0.3322, 0.4967, 0.0126], ["N", 0.4951, 0.8194, 0.0109], ["N", 0.5013, 0.3437, 0.0129], ["N", 0.6772, 0.6685, 0.0116], ["N", 0.8356, 0.0074, 0.0125], ["N", 0.6647, 0.1636, 0.0119], ["N", 0.8343, 0.4862, 0.0104], ["N", 0.9982, 0.8299, 0.0117], ["N", 0.0106, 0.3367, 0.0124], ["Ga", 0.1658, 0.6681, 0.0512], ["Ga", 0.3352, 0.9993, 0.0503], ["Ga", 0.1678, 0.1677, 0.0511], ["Ga", 0.3339, 0.4992, 0.0502], ["Ga", 0.4994, 0.8314, 0.0493], ["Ga", 0.502, 0.3367, 0.0505], ["Ga", 0.6685, 0.6668, 0.0493], ["Ga", 0.8318, 0.001, 0.0506], ["Ga", 0.6657, 0.1666, 0.0496], ["Ga", 0.8332, 0.4972, 0.0488], ["Ga", 0.9991, 0.8302, 0.0502], ["Ga", 0.0017, 0.3342, 0.05], ["N", 0.0, 0.5, 0.0628], ["N", 0.1667, 0.8333, 0.0628], ["N", 0.0, 0.0, 0.0628], ["N", 0.1667, 0.3333, 0.0628], ["N", 0.3333, 0.6667, 0.0628], ["N", 0.3333, 0.1667, 0.0628], ["N", 0.5, 0.5, 0.0628], ["N", 0.6667, 0.8333, 0.0628], ["N", 0.5, 0.0, 0.0628], ["N", 0.6667, 0.3333, 0.0628], ["N", 0.8333, 0.6667, 0.0628], ["N", 0.8333, 0.1667, 0.0628], ["Ga", 0.0, 0.5, 0.1008], ["Ga", 0.1667, 0.8333, 0.1008], ["Ga", 0.0, 0.0, 0.1008], ["Ga", 0.1667, 0.3333, 0.1008], ["Ga", 0.3333, 0.6667, 0.1008], ["Ga", 0.3333, 0.1667, 0.1008], ["Ga", 0.5, 0.5, 0.1008], ["Ga", 0.6667, 0.8333, 0.1008], ["Ga", 0.5, 0.0, 0.1008], ["Ga", 0.6667, 0.3333, 0.1008], ["Ga", 0.8333, 0.6667, 0.1008], ["Ga", 0.8333, 0.1667, 0.1008], ["N", 0.1667, 0.6667, 0.1133], ["N", 0.3333, 1.0, 0.1133], ["N", 0.1667, 0.1667, 0.1133], ["N", 0.3333, 0.5, 0.1133], ["N", 0.5, 0.8333, 0.1133], ["N", 0.5, 0.3333, 0.1133], ["N", 0.6667, 0.6667, 0.1133], ["N", 0.8333, 1.0, 0.1133], ["N", 0.6667, 0.1667, 0.1133], ["N", 0.8333, 0.5, 0.1133], ["N", 0.0, 0.8333, 0.1133], ["N", 1.0, 0.3333, 0.1133], ["Ga", 0.1667, 0.6667, 0.1512], ["Ga", 0.3333, 1.0, 0.1512], ["Ga", 0.1667, 0.1667, 0.1512], ["Ga", 0.3333, 0.5, 0.1512], ["Ga", 0.5, 0.8333, 0.1512], ["Ga", 0.5, 0.3333, 0.1512], ["Ga", 0.6667, 0.6667, 0.1512], ["Ga", 0.8333, 1.0, 0.1512], ["Ga", 0.6667, 0.1667, 0.1512], ["Ga", 0.8333, 0.5, 0.1512], ["Ga", 0.0, 0.8333, 0.1512], ["Ga", 1.0, 0.3333, 0.1512], ["N", 0.0, 0.5, 0.1637], ["N", 0.1667, 0.8333, 0.1637], ["N", 0.0, 0.0, 0.1637], ["N", 0.1667, 0.3333, 0.1637], ["N", 0.3333, 0.6667, 0.1637], ["N", 0.3333, 0.1667, 0.1637], ["N", 0.5, 0.5, 0.1637], ["N", 0.6667, 0.8333, 0.1637], ["N", 0.5, 0.0, 0.1637], ["N", 0.6667, 0.3333, 0.1637], ["N", 0.8333, 0.6667, 0.1637], ["N", 0.8333, 0.1667, 0.1637], ["Ga", 0.0, 0.5, 0.2017], ["Ga", 0.1667, 0.8333, 0.2017], ["Ga", 0.0, 0.0, 0.2017], ["Ga", 0.1667, 0.3333, 0.2017], ["Ga", 0.3333, 0.6667, 0.2017], ["Ga", 0.3333, 0.1667, 0.2017], ["Ga", 0.5, 0.5, 0.2017], ["Ga", 0.6667, 0.8333, 0.2017], ["Ga", 0.5, 0.0, 0.2017], ["Ga", 0.6667, 0.3333, 0.2017], ["Ga", 0.8333, 0.6667, 0.2017], ["Ga", 0.8333, 0.1667, 0.2017], ["N", 0.1667, 0.6667, 0.2141], ["N", 0.3333, 1.0, 0.2141], ["N", 0.1667, 0.1667, 0.2141], ["N", 0.3333, 0.5, 0.2141], ["N", 0.5, 0.8333, 0.2141], ["N", 0.5, 0.3333, 0.2141], ["N", 0.6667, 0.6667, 0.2141], ["N", 0.8333, 1.0, 0.2141], ["N", 0.6667, 0.1667, 0.2141], ["N", 0.8333, 0.5, 0.2141], ["N", 0.0, 0.8333, 0.2141], ["N", 1.0, 0.3333, 0.2141], ["H", 0.3333, 1.0, 0.2339], ["H", 0.1667, 0.1667, 0.2339], ["H", 0.3333, 0.5, 0.2339], ["H", 0.5, 0.8333, 0.2339], ["H", 0.6667, 0.6667, 0.2339], ["H", 0.6667, 0.1667, 0.2339], ["H", 0.8333, 0.5, 0.2339], ["H", 0.0, 0.8333, 0.2339], ["H", 1.0, 0.3333, 0.2339], ["O", 0.2443, 0.8084, 0.7503], ["Sr", 0.8672, 0.7884, 0.8165], ["Sr", 0.1617, 0.1845, 0.6088], ["Sr", 0.4132, 0.7137, 0.9441], ["Sr", 0.8178, 0.471, 0.6589], ["Sr", 0.1868, 0.4714, 0.6628], ["O", 0.5554, 0.2686, 0.9655], ["O", 0.8485, 0.2594, 0.5797], ["O", 0.0582, 0.5538, 0.6359], ["O", 0.5982, 0.5065, 0.9], ["Sr", 0.8442, 0.1319, 0.6586], ["O", 0.4295, 0.5622, 0.6456], ["O", 0.7155, 0.7442, 0.8532], ["O", 0.6492, 0.1353, 0.9138], ["O", 0.1587, 0.5508, 0.9711], ["O", 0.7336, 0.3669, 0.8781], ["Sr", 0.3948, 0.0432, 0.9374], ["O", 0.8613, 0.7542, 0.7678], ["Sr", 0.7256, 0.3733, 0.9303], ["O", 0.7039, 0.9435, 0.7561], ["Sr", 0.5165, 0.9549, 0.8843], ["O", 0.4443, 0.1626, 0.7615], ["O", 0.0416, 0.4779, 0.7888], ["Sr", 0.0099, 0.2629, 0.8193], ["Sr", 0.2526, 0.5234, 0.7677], ["Sr", 0.8871, 0.7544, 0.6068], ["O", 0.648, 0.7654, 0.5808], ["Sr", 0.0257, 0.6775, 0.7795], ["Dy", 0.53, 0.3311, 0.8736], ["O", 0.3929, 0.6527, 0.854], ["O", 0.2627, 0.4794, 0.711], ["Dy", 0.6909, 0.9829, 0.717], ["O", 0.0649, 0.2669, 0.7626], ["O", 0.2239, 0.9064, 0.6909], ["Sr", 0.872, 0.9516, 0.885], ["O", 0.8546, 0.6204, 0.9628], ["Sr", 0.4629, 0.0695, 0.6708], ["O", 0.8516, 0.2228, 0.9651], ["Sr", 0.472, 0.7739, 0.6229], ["O", 0.7146, 0.9139, 0.6371], ["Dy", 0.7265, 0.0349, 0.9397], ["O", 0.9799, 0.8225, 0.6505], ["O", 0.8717, 0.0022, 0.6937], ["Sr", 0.1657, 0.594, 0.8288], ["Sr", 0.9422, 0.0001, 0.7624], ["O", 0.0647, 0.6001, 0.6901], ["Sr", 0.9192, 0.6371, 0.7219], ["O", 0.1869, 0.3642, 0.5822], ["Sr", 0.6938, 0.9632, 0.819], ["Sr", 0.4977, 0.961, 0.7702], ["O", 0.9274, 0.1599, 0.9148], ["Sr", 0.7325, 0.7683, 0.6719], ["O", 0.5329, 0.4109, 0.8335], ["O", 0.9163, 0.772, 0.9044], ["O", 0.9308, 0.0212, 0.8093], ["O", 0.0144, 0.699, 0.8271], ["Dy", 0.8764, 0.3004, 0.765], ["Sr", 0.2808, 0.2486, 0.7753], ["O", 0.0944, 0.2255, 0.6529], ["O", 0.1842, 0.293, 0.9639], ["Sr", 0.1971, 0.5771, 0.889], ["Sr", 0.0805, 0.5122, 0.5935], ["O", 0.4106, 0.2174, 0.698], ["Dy", 0.5376, 0.6529, 0.8831], ["O", 0.7137, 0.5148, 0.6221], ["O", 0.9792, 0.4576, 0.9165], ["O", 0.3201, 0.6977, 0.5824], ["Sr", 0.1018, 0.0381, 0.6811], ["Sr", 0.3838, 0.3614, 0.9336], ["O", 0.6888, 0.2233, 0.6472], ["Sr", 0.063, 0.7196, 0.9336], ["O", 0.5455, 0.0192, 0.5823], ["Sr", 0.6543, 0.2709, 0.6036], ["O", 0.525, 0.9644, 0.9632], ["O", 0.1927, 0.8942, 0.9648], ["O", 0.2495, 0.4149, 0.8096], ["O", 0.5725, 0.7517, 0.7081], ["Sr", 0.6207, 0.3527, 0.7922], ["Dy", 0.3038, 0.0262, 0.7286], ["Sr", 0.5203, 0.5145, 0.6057], ["O", 0.0734, 0.7494, 0.5789], ["O", 0.3369, 0.8758, 0.6396], ["Dy", 0.8558, 0.2651, 0.8834], ["O", 0.1421, 0.0805, 0.7323], ["Dy", 0.0406, 0.3384, 0.9423], ["O", 0.0298, 0.4027, 0.8575], ["Sr", 0.8513, 0.6152, 0.8694], ["Sr", 0.3127, 0.7304, 0.7111], ["O", 0.3959, 0.1888, 0.9018], ["Sr", 0.3063, 0.923, 0.5962], ["Sr", 0.6217, 0.6905, 0.7547], ["O", 0.7253, 0.8683, 0.9645], ["O", 0.8241, 0.2223, 0.7232], ["O", 0.6323, 0.8386, 0.9085], ["Sr", 0.6319, 0.2897, 0.7232], ["O", 0.3489, 0.5319, 0.9114], ["O", 0.3596, 0.1789, 0.5845], ["Sr", 0.0627, 0.2523, 0.7174], ["O", 0.6642, 0.4933, 0.5657], ["O", 0.8078, 0.4502, 0.7551], ["Dy", 0.4587, 0.5532, 0.8183], ["O", 0.7164, 0.5377, 0.6958], ["Sr", 0.4606, 0.4647, 0.692], ["Dy", 0.1293, 0.7549, 0.6589], ["O", 0.7145, 0.1723, 0.7931], ["O", 0.4785, 0.734, 0.7927], ["O", 0.7548, 0.0709, 0.8604], ["O", 0.4846, 0.472, 0.7776], ["O", 0.505, 0.5527, 0.9637], ["O", 0.3119, 0.8058, 0.9119], ["Sr", 0.7267, 0.6963, 0.9373], ["O", 0.5055, 0.0089, 0.7154], ["Sr", 0.7677, 0.0092, 0.5953], ["O", 0.9823, 0.9958, 0.5838]]}, "definitions": "The barrier for holes is the channel's valence edge less the insulator's, and that for electrons is the insulator's conduction edge less the channel's. By our own rule, the glass's valence edge passes over one filled level for every 20 anions, which in oxides usually puts it 0.2 to 0.7 eV under the highest, and with nitrogen can put it further. Its conduction edge passes over up to as many empty levels that are spread over fewer than ten atoms.", "run_times": ["r²SCAN and HSE06 on the channel's crystal in our DFT code (4 atoms): 11 s on 16 vCPUs (Intel Xeon).", "melt, quench and vibrations of the glass with PET-MAD, 6 runs (105 atoms): 1,818 to 2,003 s each on 4 vCPUs (AMD EPYC).", "r²SCAN relaxation of the glass in our DFT code, 6 runs (105 atoms): 245 to 2,579 s each on 16 vCPUs (Intel Xeon).", "levels of the glass in our DFT code, once with HSE06 and twice with dielectric-dependent PBE0, 6 runs (105 atoms): 452 to 1,452 s each on 16 vCPUs (Intel Xeon).", "melt and quench of the insulator on the channel with PET-MAD, 10 runs (282 atoms): 1,209 to 2,496 s each on 16 vCPUs (AMD EPYC).", "r²SCAN relaxation of the stack in our DFT code, 10 runs (372 atoms): 518 to 2,574 s each on 16 vCPUs (Intel Xeon)."]}